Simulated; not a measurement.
{"formula": "K2MnF6", "space_group": "P6_3mc", "property": "refractive index and optical absorption", "method": {"name": "r²SCAN+U by independent particles, moved to HSE06's gap, without excitons, local fields, phonons or spin–orbit coupling", "program": "dft", "known_error": "We have no test on magnets, and in our tests on 54 other crystals with direct gaps over 1.2 eV, it missed the refractive index measured below the gap by 3% on average."}, "notes": ["In a magnet one shift for all transitions is crude, and those within an ion's own shell, which colour many such crystals, are missing.", "The onsets share the error of HSE06's gap. In our tests on 44 magnetic insulators of 3d metals, HSE06 missed the measured gap, mostly an edge of absorption, by 0.7 eV on average, and was usually too wide.", "The remaining notes are on the crystal's structure and ground state.", "In our tests on five chlorides and bromides, the gap in r²SCAN with a U was up to 1.5 eV too narrow. We have tested no fluoride, whose gap may be several eV too narrow.", "r²SCAN+U can choose the wrong magnetic order, or give one to a crystal that really has none."], "caution": "The crystal's structure or ground state is in some doubt; see the notes after the results.", "values": {"refractive_index_at_long_wavelengths": 1.54, "electronic_permittivity": 2.38, "refractive_index_at_589_nm": 1.56, "refractive_index_at_589_nm_by_polarisation": {"across c": 1.56, "along c": 1.55}, "birefringence_at_long_wavelengths": 0.009, "birefringence_at_589_nm": 0.01, "abbe_number": 43, "onset_of_direct_absorption_at_1_per_μm_eV": 5.77, "onset_above_band_gap_eV": 0.04, "onset_of_direct_absorption_at_10_per_μm_eV": 6.56, "direct_absorption_at_589_nm_per_μm": 0, "efficiency_of_an_ideal_solar_cell_0.5_μm_thick_by_direct_absorption_percent": 0.0}, "structure": {"cell": {"a": 5.679, "c": 9.236}, "sites": [["K", "2a", 0, 0, 0], ["K", "2b", "1/3", "2/3", 0.2271], ["Mn", "2b", "1/3", "2/3", 0.8443], ["F", "6c", 0.1794, 0.8206, 0.7362], ["F", "6c", 0.4825, 0.5175, 0.9592]], "relaxed_in": "r²SCAN+U (U = 1.7 eV on Mn)", "starting_structure": "a calculated one from the Materials Project"}, "ground_state": {"method": "r²SCAN+U", "program": "dft", "energy_above_hull_meV_per_atom": 0, "magnetic_order": "ferromagnetic", "kind_of_order_is_decided_in_this_method": false}, "notes_on_the_results": {"notes": ["Every transition is moved up by 1.64 eV, which makes the least direct gap 5.73 eV, as in HSE06. That is also its band gap.", "The transition across r²SCAN+U's least direct gap, at M, is weak: its Kane energy 2|p|²/m is 0.01 eV, as a mean over polarisations (0.00 across c and 0.04 along c). Several states lie at each end, and the Kane energy is summed over those at one end. The first transition at that point whose mean Kane energy is 1 eV or more lies 1.07 eV higher.", "The polarisations' onsets lie close together: their spread, from where one reaches 1 per μm to where all do, is 0.05 eV.", "Up to 13 eV, the mean ε₂, smoothed, has 5 peaks, of which the lowest in energy and the most prominent are 0.33 at 6.0 eV, 3.1 at 6.8 eV, 5.7 at 8.3 eV and 2.8 at 9.8 eV.", "The remaining notes are on the crystal's structure and ground state.", "The magnetic order is undecided, since the lowest states are too close to rank with confidence.", "The gap depends on the order: in r²SCAN+U and on the same k-points, another state, with opposed spins and no net moment, has a gap that is 0.07 eV wider."]}, "run_times": {"this_property": ["HSE06 single point with band energies (18 atoms, 32 k-points, bands at 2 k-points, spin-polarised): 54 s on 16 vCPUs (AMD EPYC).", "r²SCAN+U single point with independent-particle optics, 2 runs (18 atoms, 192 k-points, spin-polarised): 1.8 min (1 k-point for the optics, 42 empty bands) and 21 min (66 empty bands) on 4 vCPUs (AMD EPYC).", "Together these used 1.7 vCPU-hours."]}}